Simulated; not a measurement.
{"formula": "Fe2Co3Si", "space_group": "Cmmm", "property": "magnetocrystalline anisotropy and orbital moments", "method": {"name": "r²SCAN with spin–orbit coupling, in the projected form, by second variation, summed by tetrahedra", "program": "dft", "known_error": "On 20 ferromagnetic metals in our tests, given their measured structures and orders, it had the measured easy direction for 16 and the anisotropy constant within a factor of two for 10, but another order can reverse its sign. r²SCAN has no unique form for spins that can tilt. On 60 random magnets with small cells, in the DFT code but with smearing, older PAW data and coarser k-meshes, the spin–orbit part in its multicollinear form, which we trust less, differed from the projected form's by a median of 21%, and had the other sign for 6. In the projected form, second variation came within 10% of self-consistent runs for 56 of the 58 of those that had both."}, "notes": ["Spin–orbit coupling is added to the collinear state by second variation. In r²SCAN the spin moments within atomic spheres are Fe 3.11, Co1 1.50, Co2 1.76 μB. The magnetic atoms are taken to be those of Fe, Co1 and Co2.", "The anisotropy field is 2K/M, the magnetic hardness is √(K/μ₀M²), and the bound on the energy product is for a coercivity as large as that field.", "The anisotropy is for 0 K, and includes the dipolar energy. We haven't tested the orbital moments against measurements.", "An element's sites are numbered as they come in the structure.", "The remaining notes are on the crystal's structure and ground state.", "r²SCAN puts the magnetic metals Cr, Fe and Co too low in energy beside many of their compounds, so one that has been made can seem unstable, most of all where that element is among its competing phases.", "r²SCAN can give a metal moments that are too large, or that the real one lacks, and can choose the wrong order."], "values": {"anisotropy_constant_MJ_per_m3": 0.24, "anisotropy_energy_meV_per_magnetic_atom": 0.02, "easy_axis": "b", "hard_axis": "c", "direction_is_clear_of_the_k_point_error": true, "anisotropy_field_T": 0.33, "magnetic_hardness_parameter": 0.3, "bound_on_the_energy_product_kJ_per_m3": 401, "spin_magnetisation_T": 1.87, "orbital_moments_μB": {"spins along b": {"Fe": 0.055, "Co1": 0.033, "Co2": 0.057, "Si": -0.002}, "spins along a": {"Fe": 0.05, "Co1": 0.053, "Co2": 0.048, "Si": -0.002}}}, "structure": {"cell": {"a": 3.97, "b": 11.923, "c": 2.83}, "sites": [["Fe", "4i", 0, 0.3337, 0], ["Co", "2c", 0.5, 0, 0.5], ["Co", "4j", 0, 0.1653, 0.5], ["Si", "2a", 0, 0, 0]], "relaxed_in": "r²SCAN", "starting_structure": "a calculated one from the Alexandria database"}, "ground_state": {"method": "r²SCAN", "program": "dft", "energy_above_hull_meV_per_atom": 43, "magnetic_order": "ferromagnetic"}, "notes_on_the_results": {"notes": ["The easiest direction is b. Spins along a cost 0.0203 meV per magnetic atom more, and along c, the hardest, 0.0609. The barrier between the first two is K = 0.243 MJ/m³, to within about 0.018 from the k-points and how they are summed.", "In meV per magnetic atom, the energy along a less that along b is made of +0.0286 from spin–orbit coupling in second variation with smearing, +0.0019 from removing the smearing and −0.0102 from the dipolar fields between the atoms (without a sample's shape). Half the change in each element's spin–orbit energy is Fe +0.0322, Co −0.0037, Si −0.0002. That splits what two elements cause together equally between them, and would add up to the first part if second order were exact.", "Orbital moments are means over a site's atoms, projected on orthogonalised (Löwdin) atomic orbitals, in second variation, and positive where parallel to the atom's spin.", "The dipolar part is summed over the spin density of the run without spin–orbit coupling. It leaves out each atom's field on itself, taking an atom to be all the points that lie nearest to it. With touching spheres as the atoms, it would be −0.0101 meV per magnetic atom, in place of −0.0102.", "In its projected form, r²SCAN sees the spin density only along the direction that is being tested, so a tilt of the spins away from that direction has no exchange field.", "The finest k-mesh has 6,240 points. The directions' energies are summed on it by tetrahedra, which have no smearing but converge more slowly with the k-mesh. The density, the spin and orbital moments and the elements' shares have a Gaussian smearing of 0.1 eV. The PAW data and the cutoff, of 561 eV, are the defaults of the DFT code."]}, "run_times": {"this_property": ["r²SCAN single point (6 atoms, 780 k-points, spin-polarised): 18 s on 4 vCPUs (Intel Xeon).", "NumPy and SciPy, dipolar sum over the spin density: 2 s on 4 vCPUs (Intel Xeon).", "r²SCAN single point with force-theorem magnetic anisotropy, continued from the converged state (6 atoms, 780 k-points, 6,240-point k-mesh for the non-self-consistent bands, spin-polarised): 2.9 min on 4 vCPUs (Intel Xeon).", "Together these used 13 vCPU-minutes."]}}